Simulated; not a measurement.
{"formula": "Y7ScO12", "space_group": "C2/c", "property": "surface energy and band edges", "of": {"face": "(2 1 -1)", "termination": "3 O, with 2 O at 0.15 Å beneath it as cut"}, "method": {"name": "r²SCAN on a slab, with HSE06 for the band edges that are marked so", "program": "dft", "known_error": "In our tests on ten faces, ionisation energies were on average 0.4 eV off in HSE06 and 0.8 in r²SCAN, and up to 1.1 and 1.7 too low (MgO), and seven faces' affinities 0.3 and 0.4 eV off on average, and up to 0.9 and 1.2; the surface energy is untested."}, "notes": ["The band edges are the crystal's own, and leave out the face's states in the gap.", "The cut breaks 10.4 Y–O (2.23 to 2.32 Å) and 2.1 Sc–O (2.15 to 2.18 Å) bonds per nm², for the two new faces together.", "The slab is bare and stoichiometric. A learned potential (PET-OMat) chose its cut and starting positions, from which r²SCAN relaxed it, with its middle held. A reconstruction may have been missed.", "The remaining notes are on the crystal's structure and ground state.", "The gap in r²SCAN is typically 20 to 30% too narrow, by our tests."], "structure": {"cell": {"a": 14.833, "b": 10.518, "c": 10.51, "beta": 134.84}, "sites": [["Y", "4a", 0, 0, 0], ["Y", "4e", 0, 0.2203, 0.25], ["Y", "4e", 0, 0.7117, 0.25], ["Y", "8f", 0.216, 0.2514, 0.7176], ["Y", "8f", 0.2461, 0.4981, 0.5302], ["Sc", "4b", 0, 0.5, 0], ["O", "8f", 0.0903, 0.3738, 0.4571], ["O", "8f", 0.1003, 0.1314, 0.7436], ["O", "8f", 0.1262, 0.364, 0.0338], ["O", "8f", 0.1314, 0.1403, 0.2296], ["O", "8f", 0.1356, 0.41, 0.7628], ["O", "8f", 0.1408, 0.1008, 0.5104]], "relaxed_in": "r²SCAN", "starting_structure": "an ordered model of a disordered alloy, made by putting other elements into a structure from the Materials Project or the Crystallography Open Database and relaxing it with the learned potential PET-OMat", "slab": {"atoms": 240, "thickness_A": 18.2, "surface_cell": {"a": 14.87, "b": 14.87, "gamma": 60.2}}}, "values": {"surface_energy_J_per_m2": 1.05, "ionisation_energy_eV": 6.18, "electron_affinity_eV": 1.65, "ionisation_energy_hse06_eV": 6.88, "electron_affinity_hse06_eV": 1.34, "gap_at_face_eV": 3.72, "filled_surface_states_above_valence_top_eV": 0.45, "empty_surface_states_below_conduction_bottom_eV": 0.36, "tensile_surface_stress_averaged_over_directions_N_per_m": 0.8, "outer_atoms_move_out_from_slab_middle_A": {"O": -0.06}}, "ground_state": {"method": "r²SCAN", "program": "dft", "energy_above_hull_meV_per_atom": 14, "magnetic_order": "none"}, "run_times": {"this_property": ["The learned potential PET-OMat, first guess at the structure, which DFT may not use (40 atoms): 7 s on 4 vCPUs (Intel Xeon).", "The learned potential PET-OMat, screening and relaxations of candidate slabs, 4 runs: from 85 s (at most 128 atoms, 1 face) to 5.7 min (at most 200 atoms, 2 faces) on 16 vCPUs, summing to 13 min.", "r²SCAN relaxation in a fixed cell, 8 runs (4 k-points, cell with vacuum): from 34 s (80 atoms, 4 steps) to 5.1 min (240 atoms, 5 steps) on 16 vCPUs (AMD EPYC), summing to 12 min.", "r²SCAN single point, 17 runs: from 12 s (40 atoms, 36 k-points) to 3.1 min (240 atoms, 4 k-points, cell with vacuum) on 16 vCPUs (AMD EPYC), summing to 18 min.", "r²SCAN single point (40 atoms, 32 k-points): 38 s on 4 vCPUs (Intel Xeon 6975P-C).", "r²SCAN single point with band energies, 4 runs (bands at 14 k-points, cell with vacuum): from 2.9 min (120 atoms, 9 k-points) to 7.4 min (240 atoms, 4 k-points) on 16 vCPUs (AMD EPYC), summing to 16 min.", "r²SCAN single point with band energies, 2 runs (40 atoms, bands at 1 k-point): 33 s (2×2×2 k-mesh) and 38 s (16 k-points) on 4 vCPUs (Intel Xeon).", "HSE06 single point with band energies (40 atoms, 2×2×2 k-mesh, bands at 3 k-points): 40 s on 16 vCPUs (AMD EPYC).", "HSE06 single point (160 atoms, 1 k-point, cell with vacuum): 33 min on 32 vCPUs (Intel Xeon).", "HSE06 single point, 3 runs (80 atoms, 4 k-points, cell with vacuum): 34 to 62 min each on 16 vCPUs (AMD EPYC), summing to 2.5 h.", "Together these used 73 vCPU-hours.", "These runs were for 4 cuts of its faces together."]}}